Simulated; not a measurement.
{"formula": "Y3Co6Sn5", "space_group": "Immm", "property": "electric field gradients and quadrupole couplings", "method": {"name": "r²SCAN", "program": "dft", "known_error": "In our tests on 74 crystals, none a known magnet or with a U, 83 quadrupole couplings lay typically 10% from the measured ones, but small ones can be far off, and in four salts with nearly degenerate d orbitals Fe's Mössbauer splittings were mostly 1.6 to 3 times too large."}, "notes": ["The gradients are for atoms at rest. Vzz is the tensor's principal value of largest size. A coupling is the size of eQVzz/h, for the isotope's tabulated quadrupole moment Q (Stone, IAEA, INDC(NDS)-0833, 2021). A site's number counts its element's sites in the structure's order.", "Spin–orbit coupling is left out, which can move the gradients at and beside Sn. In our tests it moved some heavy elements' by next to nothing, and Bi's in Bi₂Se₃ by over half.", "The gradients are those of the magnetic state, whose order, uneven filling of the orbitals or slight distortion can give a site a gradient or an asymmetry that the structure's symmetry forbids. Where it makes a site's atoms differ, the largest is given. An NQR line leaves out the hyperfine field of that order, which would split it.", "The remaining notes are on the crystal's structure and ground state.", "r²SCAN puts the magnetic metals Cr, Fe and Co too low in energy beside many of their compounds, so one that has been made can seem unstable, most of all where that element is among its competing phases.", "r²SCAN can give a metal moments that are too large, or that the real one lacks, and can choose the wrong order."], "caution": "Some of these results are doubtful; see the notes after them.", "values": {"sites": {"Y1": {"Vzz_1e21_V_per_m2": -9.67, "asymmetry": 0.82}, "Y2": {"Vzz_1e21_V_per_m2": 1.16, "asymmetry": 0.57}, "Co1": {"Vzz_1e21_V_per_m2": -2.02, "asymmetry": 0.28, "Vzz_axis": "along c", "isotope": "59Co", "quadrupole_coupling_size_MHz": 20.5, "highest_NQR_line_MHz": 4.35}, "Co2": {"Vzz_1e21_V_per_m2": -2.42, "asymmetry": 0.8, "Vzz_axis": "along a", "isotope": "59Co", "quadrupole_coupling_size_MHz": 24.6, "highest_NQR_line_MHz": 4.92}, "Sn1": {"Vzz_1e21_V_per_m2": 9.47, "asymmetry": 0.28}, "Sn2": {"Vzz_1e21_V_per_m2": 20.5, "asymmetry": 0.09}}}, "structure": {"cell": {"a": 4.243, "b": 9.806, "c": 12.527}, "sites": [["Y", "2a", 0, 0, 0], ["Y", "4i", 0, 0, 0.3174], ["Co", "4h", 0, 0.2063, 0.5], ["Co", "8l", 0, 0.2745, 0.1075], ["Sn", "2d", 0.5, 0, 0.5], ["Sn", "8l", 0, 0.3443, 0.3222]], "relaxed_in": "r²SCAN", "starting_structure": "a calculated one from the Materials Project"}, "ground_state": {"method": "r²SCAN", "program": "dft", "energy_above_hull_meV_per_atom": 62, "magnetic_order": "antiferromagnetic"}, "notes_on_the_results": {"notes": ["By Löwdin's projections, Co1's d orbitals hold 7.72 electrons, and dxy + dx²−y² − (dxz + dyz)/2 − dz² is 0.00, with z along the axis of Vzz; Co2's d orbitals hold 7.90 electrons, and dxy + dx²−y² − (dxz + dyz)/2 − dz² is 0.00, with z along the axis of Vzz. These counts move charge from anions to cations, so they compare only between sites with like neighbours, and to about 0.03 electron. A positive imbalance makes Vzz more positive, but uneven p orbitals, which aren't counted, often outweigh it.", "At Y1, Y2, Sn1 and Sn2, a coarser mesh of k-points may change the gradient by up to a quarter, or by 0.04 × 10²¹ V/m² where it is small.", "Where the asymmetry is near 1, Vzz's sign and axis say little."]}, "run_times": {"this_property": ["r²SCAN single point with electric field gradients, 2 runs (28 atoms, spin-polarised): 2.4 min (120 k-points) and 5.2 min (192 k-points) on 16 vCPUs (Intel Xeon).", "r²SCAN single point (28 atoms, 200 k-points, spin-polarised): 7.1 min on 16 vCPUs (Intel Xeon).", "Together these used 3.9 vCPU-hours."]}}